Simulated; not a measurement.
{"material": "amorphous B₀.₆Lu₀.₄O₁.₀₉N₀.₂₇ on SiGe", "family": "amorphous insulators on silicon, germanium and other cubic channels", "design": {"channel": "SiGe", "host": "B", "guest": "Lu", "share": 0.4, "nitrogen": 0.2}, "what": "one periodic stack of amorphous B₀.₆Lu₀.₄O₁.₀₉N₀.₂₇ and SiGe(001), with two interfaces", "formula": "Lu24B36Ge44N20O76Si44", "method": "A stack is periodic, with two abrupt interfaces on SiGe(001), and has no native oxide, interlayer, hydrogen or fixed charge. The insulator has just enough extra anions to take the electrons of the faces' cut bonds. The channel is an unstrained, ordered cell of eight atoms, and not a random alloy. The insulator was melted and quenched between the faces by the learned potential PET-MAD, with every mass set to 25 u, under restraints that keep the channel whole, its back bonds free of anions, the anions apart and the film unpolarised. Then r²SCAN relaxed it for up to about eight steps at one k-point, with the channel's inner planes held, and lined up the two sides by the potentials at their atoms. The insulator's edges are medians over 6 cells of the glass alone, which PET-MAD quenched and r²SCAN relaxed. They are from PBE0 with 1/ε∞ of exact exchange, in one snapshot of PET-MAD's zero-point and 300 K vibrations. The channel's edges are HSE06's at r²SCAN's lattice, with the valence edge raised as spin–orbit coupling raises r²SCAN's. The code is our DFT code, but for the channel's lattice and spin–orbit shift and the glass's ε∞, which are VASP's.", "check_against_measurements": {"summary": "This method failed its check, against internal photoemission from one group on 12 channels and photoemission from seven groups on silicon. Between channels, a change in the insulator's conduction edge over the channel's valence edge was 0.68 eV off (root mean square), where 0.5 was allowed and predicting no change gives 0.70. A change of insulator was 0.69 eV off for electrons, against 0.64, and 0.87 for holes, against 0.92. Without silica, both were about twice as far off as predicting no change. Against internal photoemission, the conduction edges of insulators other than silica lay 0.5 eV too low on silicon, on average, and 0.5 eV too high on germanium. Barriers for holes were 0.7 eV too high on average, and Al₂O₃'s and HfO₂'s on silicon 0.9 to 2.3 eV too high. Nine of the alloy channels weren't compared, SiGe among them. The channel's gap, which the barrier for electrons subtracts, is unchecked, as are the density, the permittivity and the bonds.", "properties": {}}, "caveats": ["The potential feels no long-range field, and it sets where the ions near the interface end up, and so the interface's dipole. Melting eight pairs again in r²SCAN moved their mean barriers by up to 0.7 eV, and the standard errors leave that out.", "A stack has a gap if r²SCAN gives it over 0.3 eV at its one k-point. The others are averaged in, and the mean is unsound if they are the majority.", "By our own rule, a cell is partly crystallised if its cations' strongest Bragg peak is over half a perfect crystal's. Glassy ones have 0.15 to 0.4 of it, and some lie between.", "The hybrid's gaps of these glasses can miss those of real films by about 2 eV either way. Silica's is 9.9 eV against a measured 8.9 (Afanas'ev and Stesmans, 2000)."], "this_stack": {"electron_barrier_ev": 3.274, "hole_barrier_ev": 1.985, "r2scan_gap_at_one_k_point_ev": 0.898}, "mean_of_all_stacks": {"electron_barrier_ev": null, "hole_barrier_ev": null, "percent_with_a_gap": 40.0}, "partly_crystallised": false, "strongest_bragg_peak_of_the_cations": 0.133, "mean_atom_of_the_channel_faces": {"bonds_to_insulator_anions": 1.938, "bonds_to_insulator_cations": 0.0, "bonds_along_the_face": 0.0, "share_with_under_four_bonds": 0.062}, "largest_force_left_ev_angstrom": 0.143, "quench_ps": 13.8, "structure_from_learned_potential": {"lattice_angstrom": [[11.106, 0.0, 0.0], [0.0, 11.106, 0.0], [0.0, 0.0, 32.285]], "sites_fractional": [["Si", 0.9988, 0.9826, 0.427], ["Ge", 0.2853, 0.2879, 0.4353], ["Si", 0.9962, 0.5063, 0.4358], ["Ge", 0.2831, 0.7815, 0.4275], ["Si", 0.488, 0.9808, 0.4221], ["Ge", 0.6983, 0.1981, 0.4392], ["Si", 0.5048, 0.4905, 0.4279], ["Ge", 0.7131, 0.7026, 0.4298], ["Si", 0.1173, 0.3751, 0.3933], ["Ge", 0.3732, 0.1288, 0.3873], ["Si", 0.1284, 0.8756, 0.3841], ["Ge", 0.3862, 0.6226, 0.3868], ["Si", 0.6216, 0.3599, 0.3888], ["Ge", 0.8709, 0.121, 0.3921], ["Si", 0.6157, 0.8565, 0.3849], ["Ge", 0.8766, 0.6161, 0.3871], ["Si", 0.0003, 0.2485, 0.3478], ["Ge", 0.2473, 0.0051, 0.343], ["Si", 0.0013, 0.7462, 0.3444], ["Ge", 0.2417, 0.4993, 0.3469], ["Si", 0.5012, 0.2456, 0.3438], ["Ge", 0.7446, 0.9959, 0.346], ["Si", 0.4986, 0.7438, 0.341], ["Ge", 0.7461, 0.4919, 0.3452], ["Si", 0.1223, 0.125, 0.301], ["Ge", 0.3778, 0.375, 0.301], ["Si", 0.1223, 0.625, 0.301], ["Ge", 0.3778, 0.875, 0.301], ["Si", 0.6223, 0.125, 0.301], ["Ge", 0.8778, 0.375, 0.301], ["Si", 0.6223, 0.625, 0.301], ["Ge", 0.8778, 0.875, 0.301], ["Si", 0.0027, 0.0, 0.258], ["Ge", 0.2472, 0.25, 0.258], ["Si", 0.0027, 0.5, 0.258], ["Ge", 0.2472, 0.75, 0.258], ["Si", 0.5027, 0.0, 0.258], ["Ge", 0.7472, 0.25, 0.258], ["Si", 0.5027, 0.5, 0.258], ["Ge", 0.7472, 0.75, 0.258], ["Si", 0.1223, 0.375, 0.215], ["Ge", 0.3778, 0.125, 0.215], ["Si", 0.1223, 0.875, 0.215], ["Ge", 0.3778, 0.625, 0.215], ["Si", 0.6223, 0.375, 0.215], ["Ge", 0.8778, 0.125, 0.215], ["Si", 0.6223, 0.875, 0.215], ["Ge", 0.8778, 0.625, 0.215], ["Si", 0.0027, 0.25, 0.172], ["Ge", 0.2472, 0.0, 0.172], ["Si", 0.0027, 0.75, 0.172], ["Ge", 0.2472, 0.5, 0.172], ["Si", 0.5027, 0.25, 0.172], ["Ge", 0.7472, 0.0, 0.172], ["Si", 0.5027, 0.75, 0.172], ["Ge", 0.7472, 0.5, 0.172], ["Si", 0.1223, 0.125, 0.129], ["Ge", 0.3778, 0.375, 0.129], ["Si", 0.1223, 0.625, 0.129], ["Ge", 0.3778, 0.875, 0.129], ["Si", 0.6223, 0.125, 0.129], ["Ge", 0.8778, 0.375, 0.129], ["Si", 0.6223, 0.625, 0.129], ["Ge", 0.8778, 0.875, 0.129], ["Si", 0.0001, 0.0026, 0.0859], ["Ge", 0.2506, 0.2491, 0.0863], ["Si", 0.0021, 0.4996, 0.0859], ["Ge", 0.2507, 0.7497, 0.0869], ["Si", 0.5028, 0.0009, 0.0865], ["Ge", 0.7468, 0.2511, 0.0845], ["Si", 0.501, 0.5013, 0.0862], ["Ge", 0.7539, 0.747, 0.0881], ["Si", 0.1251, 0.3736, 0.0449], ["Ge", 0.3856, 0.1298, 0.0423], ["Si", 0.1236, 0.8734, 0.0453], ["Ge", 0.3856, 0.6334, 0.0441], ["Si", 0.6205, 0.3806, 0.0425], ["Ge", 0.8806, 0.1294, 0.041], ["Si", 0.6434, 0.8874, 0.049], ["Ge", 0.8819, 0.6281, 0.0425], ["Si", 0.0228, 0.2412, 0.0], ["Ge", 0.2158, 0.0355, 0.0063], ["Si", 0.0371, 0.7252, 0.0031], ["Ge", 0.2445, 0.509, 0.0019], ["Si", 0.5185, 0.2432, 0.9984], ["Ge", 0.8041, 0.9517, 0.0028], ["Si", 0.5382, 0.7559, 0.0089], ["Ge", 0.7256, 0.5313, 0.0003], ["B", 0.8852, 0.403, 0.6095], ["N", 0.8454, 0.5235, 0.7877], ["Lu", 0.7723, 0.6447, 0.6758], ["Lu", 0.7541, 0.2782, 0.6838], ["O", 0.2806, 0.8127, 0.9438], ["B", 0.9516, 0.7873, 0.923], ["O", 0.5957, 0.3082, 0.8302], ["O", 0.6204, 0.3865, 0.5202], ["B", 0.356, 0.1355, 0.8623], ["B", 0.632, 0.6837, 0.5925], ["O", 0.4464, 0.4977, 0.5671], ["B", 0.3965, 0.792, 0.95], ["O", 0.6247, 0.1702, 0.7298], ["B", 0.9683, 0.2962, 0.8066], ["Lu", 0.2123, 0.3404, 0.7475], ["O", 0.1442, 0.283, 0.6862], ["O", 0.0669, 0.0448, 0.4649], ["O", 0.5989, 0.8013, 0.5903], ["B", 0.4171, 0.4223, 0.9465], ["O", 0.1945, 0.9776, 0.6823], ["O", 0.8746, 0.794, 0.5821], ["O", 0.7354, 0.0073, 0.9471], ["O", 0.9034, 0.4631, 0.471], ["O", 0.8507, 0.4829, 0.6421], ["O", 0.1899, 0.4107, 0.5485], ["B", 0.8663, 0.8327, 0.4758], ["B", 0.2836, 0.1047, 0.7842], ["O", 0.4056, 0.2937, 0.6548], ["O", 0.3901, 0.705, 0.5522], ["Lu", 0.7903, 0.1851, 0.5704], ["O", 0.1315, 0.6244, 0.9845], ["O", 0.3938, 0.8968, 0.4522], ["O", 0.9909, 0.7605, 0.8187], ["O", 0.476, 0.707, 0.814], ["Lu", 0.4344, 0.1692, 0.5956], ["N", 0.5823, 0.1429, 0.913], ["O", 0.6174, 0.1351, 0.9881], ["O", 0.4723, 0.2342, 0.5311], ["B", 0.4785, 0.2188, 0.9173], ["O", 0.2371, 0.1374, 0.6109], ["B", 0.6756, 0.8394, 0.7106], ["Lu", 0.6933, 0.6651, 0.7922], ["O", 0.4052, 0.381, 0.7621], ["N", 0.8883, 0.3741, 0.7276], ["N", 0.6773, 0.176, 0.5039], ["N", 0.8813, 0.3294, 0.832], ["O", 0.2887, 0.588, 0.603], ["B", 0.4029, 0.6895, 0.7804], ["Lu", 0.2517, 0.6755, 0.7128], ["B", 0.6236, 0.4259, 0.822], ["N", 0.1179, 0.1362, 0.9832], ["Lu", 0.7589, 0.525, 0.5086], ["O", 0.9031, 0.8975, 0.5097], ["B", 0.3084, 0.9215, 0.8691], ["O", 0.9393, 0.7475, 0.6609], ["Lu", 0.2928, 0.1449, 0.6822], ["O", 0.411, 0.8492, 0.8639], ["B", 0.6537, 0.0662, 0.7094], ["B", 0.8836, 0.4951, 0.7471], ["Lu", 0.2716, 0.935, 0.6185], ["N", 0.6067, 0.4036, 0.669], ["B", 0.4692, 0.4844, 0.7684], ["O", 0.3983, 0.2322, 0.8854], ["O", 0.4302, 0.9817, 0.5787], ["O", 0.3138, 0.6547, 0.8586], ["O", 0.2004, 0.8813, 0.8572], ["B", 0.001, 0.734, 0.8562], ["O", 0.0119, 0.9821, 0.7228], ["N", 0.3026, 0.4808, 0.9507], ["O", 0.9077, 0.8673, 0.4374], ["O", 0.7045, 0.0811, 0.6707], ["N", 0.589, 0.069, 0.4483], ["B", 0.052, 0.7407, 0.6446], ["N", 0.3967, 0.4087, 0.4532], ["Lu", 0.2229, 0.6502, 0.9154], ["Lu", 0.5063, 0.2098, 0.7832], ["O", 0.2056, 0.9421, 0.5456], ["B", 0.6417, 0.0994, 0.9474], ["O", 0.3082, 0.7616, 0.7723], ["O", 0.4694, 0.8518, 0.9774], ["O", 0.2463, 0.2403, 0.4879], ["O", 0.6346, 0.0692, 0.8158], ["O", 0.2315, 0.7476, 0.4796], ["O", 0.8559, 0.8572, 0.9116], ["N", 0.6133, 0.6459, 0.9798], ["B", 0.9483, 0.2711, 0.7411], ["Lu", 0.6283, 0.4422, 0.5957], ["O", 0.3191, 0.7545, 0.6494], ["O", 0.087, 0.8384, 0.6182], ["O", 0.6747, 0.6306, 0.5564], ["N", 0.0393, 0.2665, 0.7747], ["Lu", 0.1318, 0.1091, 0.5195], ["O", 0.9863, 0.7971, 0.9636], ["Lu", 0.3633, 0.3872, 0.5179], ["B", 0.5039, 0.3492, 0.6646], ["B", 0.6658, 0.959, 0.8181], ["O", 0.6953, 0.8499, 0.8202], ["Lu", 0.0574, 0.2076, 0.6225], ["O", 0.3245, 0.1635, 0.7461], ["O", 0.9115, 0.5825, 0.7185], ["O", 0.9699, 0.0668, 0.6578], ["B", 0.8482, 0.3618, 0.9488], ["O", 0.6132, 0.5728, 0.453], ["O", 0.1694, 0.511, 0.7269], ["Lu", 0.7311, 0.2125, 0.8695], ["O", 0.1302, 0.8139, 0.7264], ["O", 0.8007, 0.2825, 0.9237], ["Lu", 0.7322, 0.8438, 0.5426], ["N", 0.1327, 0.6428, 0.6524], ["O", 0.8142, 0.4083, 0.5709], ["O", 0.4445, 0.6858, 0.9321], ["N", 0.7774, 0.7386, 0.481], ["N", 0.6813, 0.7298, 0.7307], ["B", 0.805, 0.9701, 0.9099], ["O", 0.7129, 0.8443, 0.6669], ["O", 0.616, 0.2406, 0.597], ["O", 0.521, 0.4889, 0.9364], ["N", 0.0287, 0.4095, 0.6056], ["O", 0.194, 0.0259, 0.7797], ["O", 0.9557, 0.3381, 0.9705], ["B", 0.3972, 0.7354, 0.8479], ["O", 0.865, 0.2735, 0.6268], ["B", 0.5301, 0.6071, 0.9477], ["O", 0.9092, 0.1673, 0.7191], ["O", 0.5851, 0.9617, 0.5144], ["O", 0.4304, 0.0424, 0.6526], ["O", 0.8131, 0.0425, 0.8784], ["B", 0.8241, 0.4442, 0.821], ["O", 0.9926, 0.1483, 0.5624], ["Lu", 0.1516, 0.855, 0.7958], ["N", 0.3487, 0.1483, 0.8185], ["B", 0.1086, 0.4213, 0.5755], ["O", 0.414, 0.594, 0.7527], ["B", 0.9662, 0.0731, 0.6999], ["B", 0.2486, 0.6646, 0.6325], ["O", 0.63, 0.618, 0.6276], ["O", 0.6347, 0.9525, 0.726], ["O", 0.7466, 0.0039, 0.5889], ["B", 0.38, 0.6018, 0.5738], ["N", 0.5764, 0.4985, 0.7903], ["N", 0.452, 0.2938, 0.9545], ["Lu", 0.0326, 0.4786, 0.678], ["Lu", 0.5908, 0.9588, 0.6285], ["B", 0.6135, 0.0599, 0.4917], ["O", 0.1077, 0.5945, 0.452], ["Lu", 0.872, 0.911, 0.6332], ["B", 0.1364, 0.6656, 0.4856], ["N", 0.019, 0.7079, 0.8961], ["O", 0.0776, 0.6629, 0.5216], ["Lu", 0.0387, 0.8225, 0.5513], ["O", 0.7957, 0.474, 0.9558], ["Lu", 0.3905, 0.8747, 0.5255], ["B", 0.5898, 0.2675, 0.5191], ["O", 0.7209, 0.473, 0.8458], ["O", 0.3289, 0.0345, 0.8849], ["B", 0.1166, 0.9238, 0.7094]]}, "structure_after_r2scan": {"lattice_angstrom": [[11.106, 0.0, 0.0], [0.0, 11.106, 0.0], [0.0, 0.0, 32.285]], "sites_fractional": [["Si", 0.0044, 0.9884, 0.4278], ["Ge", 0.2833, 0.2928, 0.4337], ["Si", 0.9949, 0.5089, 0.4332], ["Ge", 0.2826, 0.7863, 0.4262], ["Si", 0.4875, 0.9836, 0.4202], ["Ge", 0.6978, 0.2044, 0.436], ["Si", 0.5036, 0.4954, 0.4245], ["Ge", 0.7131, 0.7075, 0.4272], ["Si", 0.1171, 0.376, 0.3923], ["Ge", 0.3711, 0.132, 0.3872], ["Si", 0.1294, 0.8808, 0.3836], ["Ge", 0.3834, 0.6288, 0.3856], ["Si", 0.6205, 0.3626, 0.3869], ["Ge", 0.8729, 0.1239, 0.3926], ["Si", 0.6149, 0.8587, 0.3836], ["Ge", 0.8759, 0.6207, 0.3854], ["Si", 0.9999, 0.2495, 0.347], ["Ge", 0.2493, 0.0064, 0.342], ["Si", 0.0026, 0.7493, 0.3438], ["Ge", 0.2419, 0.5, 0.3463], ["Si", 0.5003, 0.2458, 0.3429], ["Ge", 0.7466, 0.9976, 0.346], ["Si", 0.4988, 0.7455, 0.3399], ["Ge", 0.7469, 0.4927, 0.3441], ["Si", 0.1223, 0.125, 0.301], ["Ge", 0.3778, 0.375, 0.301], ["Si", 0.1223, 0.625, 0.301], ["Ge", 0.3778, 0.875, 0.301], ["Si", 0.6223, 0.125, 0.301], ["Ge", 0.8778, 0.375, 0.301], ["Si", 0.6223, 0.625, 0.301], ["Ge", 0.8778, 0.875, 0.301], ["Si", 0.0027, 0.0, 0.258], ["Ge", 0.2472, 0.25, 0.258], ["Si", 0.0027, 0.5, 0.258], ["Ge", 0.2472, 0.75, 0.258], ["Si", 0.5027, 0.0, 0.258], ["Ge", 0.7472, 0.25, 0.258], ["Si", 0.5027, 0.5, 0.258], ["Ge", 0.7472, 0.75, 0.258], ["Si", 0.1223, 0.375, 0.215], ["Ge", 0.3778, 0.125, 0.215], ["Si", 0.1223, 0.875, 0.215], ["Ge", 0.3778, 0.625, 0.215], ["Si", 0.6223, 0.375, 0.215], ["Ge", 0.8778, 0.125, 0.215], ["Si", 0.6223, 0.875, 0.215], ["Ge", 0.8778, 0.625, 0.215], ["Si", 0.0027, 0.25, 0.172], ["Ge", 0.2472, 0.0, 0.172], ["Si", 0.0027, 0.75, 0.172], ["Ge", 0.2472, 0.5, 0.172], ["Si", 0.5027, 0.25, 0.172], ["Ge", 0.7472, 0.0, 0.172], ["Si", 0.5027, 0.75, 0.172], ["Ge", 0.7472, 0.5, 0.172], ["Si", 0.1223, 0.125, 0.129], ["Ge", 0.3778, 0.375, 0.129], ["Si", 0.1223, 0.625, 0.129], ["Ge", 0.3778, 0.875, 0.129], ["Si", 0.6223, 0.125, 0.129], ["Ge", 0.8778, 0.375, 0.129], ["Si", 0.6223, 0.625, 0.129], ["Ge", 0.8778, 0.875, 0.129], ["Si", 0.9986, 0.0019, 0.0853], ["Ge", 0.2489, 0.2502, 0.0857], ["Si", 0.0004, 0.4986, 0.0859], ["Ge", 0.2486, 0.7517, 0.0869], ["Si", 0.5005, 0.0028, 0.0865], ["Ge", 0.7431, 0.2535, 0.0846], ["Si", 0.4988, 0.5025, 0.0857], ["Ge", 0.7574, 0.7459, 0.0877], ["Si", 0.1225, 0.3752, 0.0436], ["Ge", 0.38, 0.1259, 0.041], ["Si", 0.1208, 0.8726, 0.0443], ["Ge", 0.3808, 0.6339, 0.0432], ["Si", 0.6166, 0.3811, 0.0411], ["Ge", 0.8881, 0.1413, 0.0411], ["Si", 0.6345, 0.8784, 0.0491], ["Ge", 0.8782, 0.6225, 0.0416], ["Si", 0.0259, 0.2468, 0.9962], ["Ge", 0.2085, 0.0343, 0.0049], ["Si", 0.0272, 0.7273, 0.0029], ["Ge", 0.2369, 0.5129, 0.0012], ["Si", 0.5086, 0.2443, 0.9985], ["Ge", 0.7384, 0.0208, 0.0049], ["Si", 0.5307, 0.7522, 0.0071], ["Ge", 0.7208, 0.5292, 0.9983], ["B", 0.8796, 0.4167, 0.6015], ["N", 0.8364, 0.5413, 0.7804], ["Lu", 0.7603, 0.6628, 0.6686], ["Lu", 0.7437, 0.2878, 0.6779], ["O", 0.2738, 0.8182, 0.9423], ["B", 0.9438, 0.7952, 0.9244], ["O", 0.5838, 0.3291, 0.8275], ["O", 0.6109, 0.398, 0.5126], ["B", 0.3489, 0.1459, 0.8571], ["B", 0.6131, 0.6964, 0.5861], ["O", 0.4412, 0.4935, 0.5677], ["B", 0.3884, 0.7941, 0.9492], ["O", 0.6099, 0.1834, 0.7228], ["B", 0.9496, 0.3156, 0.8018], ["Lu", 0.1963, 0.3563, 0.7416], ["O", 0.1369, 0.2934, 0.6803], ["O", 0.0735, 0.0479, 0.466], ["O", 0.5768, 0.8134, 0.5806], ["B", 0.407, 0.4211, 0.9462], ["O", 0.1911, 0.0046, 0.6761], ["O", 0.8655, 0.8036, 0.5802], ["O", 0.7276, 0.0151, 0.944], ["O", 0.9001, 0.4642, 0.4673], ["O", 0.8364, 0.503, 0.631], ["O", 0.1861, 0.4335, 0.5424], ["B", 0.8678, 0.8359, 0.4732], ["B", 0.2832, 0.1191, 0.7804], ["O", 0.3973, 0.3137, 0.6477], ["O", 0.3797, 0.6947, 0.5486], ["Lu", 0.7863, 0.195, 0.5647], ["O", 0.1246, 0.6306, 0.9835], ["O", 0.3948, 0.8985, 0.4505], ["O", 0.9824, 0.7685, 0.8208], ["O", 0.4585, 0.7087, 0.8093], ["Lu", 0.4276, 0.1876, 0.5895], ["N", 0.5691, 0.148, 0.9088], ["O", 0.6131, 0.1334, 0.9846], ["O", 0.4689, 0.2417, 0.5246], ["B", 0.4641, 0.2218, 0.9152], ["O", 0.2271, 0.1569, 0.5988], ["B", 0.6592, 0.853, 0.7033], ["Lu", 0.6796, 0.6788, 0.7848], ["O", 0.3915, 0.3978, 0.7514], ["N", 0.876, 0.3888, 0.7208], ["N", 0.6746, 0.1863, 0.4992], ["N", 0.8594, 0.3482, 0.8264], ["O", 0.2865, 0.5895, 0.6044], ["B", 0.3828, 0.6921, 0.7766], ["Lu", 0.2433, 0.6881, 0.7068], ["B", 0.6108, 0.4443, 0.8154], ["N", 0.1116, 0.1331, 0.9805], ["Lu", 0.7561, 0.5296, 0.5054], ["O", 0.9018, 0.9025, 0.507], ["B", 0.3003, 0.9246, 0.8627], ["O", 0.9288, 0.7733, 0.6595], ["Lu", 0.2938, 0.1664, 0.6779], ["O", 0.402, 0.8498, 0.8608], ["B", 0.639, 0.0787, 0.7025], ["B", 0.8719, 0.5102, 0.7397], ["Lu", 0.2616, 0.9532, 0.6135], ["N", 0.6003, 0.4181, 0.6638], ["B", 0.4591, 0.4982, 0.7584], ["O", 0.3817, 0.238, 0.8846], ["O", 0.4227, 0.9976, 0.573], ["O", 0.3104, 0.6516, 0.8589], ["O", 0.1925, 0.8819, 0.8513], ["B", 0.9996, 0.7464, 0.8584], ["O", 0.0183, 0.0095, 0.7211], ["N", 0.2927, 0.479, 0.9505], ["O", 0.9129, 0.8713, 0.4354], ["O", 0.6953, 0.0928, 0.6646], ["N", 0.59, 0.0744, 0.4445], ["B", 0.0397, 0.7653, 0.6419], ["N", 0.3933, 0.4157, 0.4489], ["Lu", 0.2179, 0.6516, 0.9149], ["Lu", 0.4985, 0.2383, 0.7766], ["O", 0.2036, 0.9398, 0.5439], ["B", 0.6323, 0.1037, 0.9411], ["O", 0.2777, 0.7508, 0.772], ["O", 0.4641, 0.852, 0.9766], ["O", 0.244, 0.2503, 0.4863], ["O", 0.6317, 0.0912, 0.8098], ["O", 0.2316, 0.7478, 0.4775], ["O", 0.8528, 0.8659, 0.9087], ["N", 0.6077, 0.6444, 0.9779], ["B", 0.9331, 0.2876, 0.7371], ["Lu", 0.63, 0.4562, 0.5931], ["O", 0.3054, 0.7743, 0.6421], ["O", 0.0739, 0.8646, 0.616], ["O", 0.6658, 0.64, 0.5519], ["N", 0.0242, 0.2872, 0.7709], ["Lu", 0.1386, 0.1164, 0.5223], ["O", 0.9577, 0.8011, 0.9667], ["Lu", 0.3616, 0.3993, 0.5142], ["B", 0.4956, 0.3675, 0.6589], ["B", 0.655, 0.9785, 0.8105], ["O", 0.6786, 0.8681, 0.8112], ["Lu", 0.0505, 0.2224, 0.6192], ["O", 0.3149, 0.1798, 0.7417], ["O", 0.8981, 0.5963, 0.7103], ["O", 0.9587, 0.0862, 0.6561], ["B", 0.8412, 0.3595, 0.9453], ["O", 0.6121, 0.5794, 0.4486], ["O", 0.1566, 0.525, 0.7184], ["Lu", 0.7196, 0.2223, 0.8633], ["O", 0.1335, 0.838, 0.7195], ["O", 0.7916, 0.2824, 0.9196], ["Lu", 0.7292, 0.8487, 0.5385], ["N", 0.1183, 0.6636, 0.6454], ["O", 0.8115, 0.4166, 0.5619], ["O", 0.4337, 0.6846, 0.9326], ["N", 0.7788, 0.7425, 0.4779], ["N", 0.6673, 0.7435, 0.7232], ["B", 0.8007, 0.9757, 0.9059], ["O", 0.6978, 0.8577, 0.6596], ["O", 0.612, 0.2536, 0.591], ["O", 0.5108, 0.4873, 0.9358], ["N", 0.0224, 0.4217, 0.5989], ["O", 0.202, 0.0321, 0.7778], ["O", 0.9509, 0.3337, 0.9657], ["B", 0.3868, 0.7354, 0.8453], ["O", 0.8577, 0.2903, 0.6208], ["B", 0.5206, 0.605, 0.947], ["O", 0.8925, 0.1799, 0.7177], ["O", 0.5853, 0.9687, 0.5103], ["O", 0.4236, 0.0628, 0.6459], ["O", 0.7996, 0.0495, 0.875], ["B", 0.8094, 0.4662, 0.8142], ["O", 0.9857, 0.1495, 0.5599], ["Lu", 0.1318, 0.8675, 0.7905], ["N", 0.3486, 0.1696, 0.8138], ["B", 0.1036, 0.4378, 0.5693], ["O", 0.4061, 0.6107, 0.7445], ["B", 0.9594, 0.0927, 0.6983], ["B", 0.2368, 0.6795, 0.6274], ["O", 0.6096, 0.6366, 0.6222], ["O", 0.6158, 0.9653, 0.7185], ["O", 0.7385, 0.0145, 0.5829], ["B", 0.3731, 0.5975, 0.5736], ["N", 0.5666, 0.5053, 0.7802], ["N", 0.4429, 0.2921, 0.9541], ["Lu", 0.0208, 0.4972, 0.67], ["Lu", 0.5802, 0.9723, 0.6209], ["B", 0.6122, 0.0677, 0.4881], ["O", 0.1053, 0.5979, 0.4494], ["Lu", 0.862, 0.9326, 0.6295], ["B", 0.1328, 0.6697, 0.4832], ["N", 0.0184, 0.7208, 0.8987], ["O", 0.0695, 0.671, 0.5181], ["Lu", 0.0325, 0.8287, 0.5497], ["O", 0.79, 0.4715, 0.9536], ["Lu", 0.3944, 0.8709, 0.5253], ["B", 0.5849, 0.2781, 0.5135], ["O", 0.7051, 0.5032, 0.8374], ["O", 0.3203, 0.0399, 0.8763], ["B", 0.1183, 0.95, 0.7046]]}, "definitions": "The barrier for holes is the channel's valence edge less the insulator's, and that for electrons is the insulator's conduction edge less the channel's. By our own rule, the glass's valence edge passes over one filled level for every 20 anions, which in oxides usually puts it 0.2 to 0.7 eV under the highest, and with nitrogen can put it further. Its conduction edge passes over up to as many empty levels that are spread over fewer than ten atoms.", "notes_on_the_results": {"why_null": "Most of this design's stacks have no gap, so charge can cross their interfaces and pin the line-up. The mean barriers are left null, as are those of each stack with no gap."}, "run_times": ["r²SCAN and HSE06 on the channel's crystal in our DFT code (8 atoms): 40 s on 16 vCPUs (AMD EPYC).", "melt, quench and vibrations of the glass with PET-MAD, 6 runs (118 atoms): 3,430 to 3,648 s each on 4 vCPUs (AMD EPYC).", "r²SCAN relaxation of the glass in our DFT code, 6 runs (118 atoms): 251 to 971 s each on 16 vCPUs (AMD EPYC, Intel Xeon).", "levels of the glass in our DFT code, once with HSE06 and twice with dielectric-dependent PBE0, 6 runs (118 atoms): 311 to 1,486 s each on 16 vCPUs (AMD EPYC, Intel Xeon).", "melt and quench of the insulator on the channel with PET-MAD, 10 runs (244 atoms): 1,081 to 1,973 s each on 16 vCPUs (AMD EPYC, Intel Xeon).", "r²SCAN relaxation of the stack in our DFT code, 10 runs (244 atoms): 252 to 911 s each on 16 vCPUs (AMD EPYC, Intel Xeon)."]}